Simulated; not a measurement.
{"formula": "Ag2SO3", "space_group": "P2_1/c", "property": "spin–orbit splittings at the band edges", "method": {"name": "r²SCAN with spin–orbit coupling", "program": "dft", "known_error": "In our tests on 11 semiconductors with no atom heavier than tellurium, r²SCAN's split-off energies were typically 5% under the measured ones (in Carrier and Wei, arXiv:cond-mat/0403409), while its gaps are usually too narrow, and its spin splittings have had only one test against measurement (Sakano et al., arXiv:1205.3005)."}, "notes": ["The bands, and so the gap, were made self-consistent with spin–orbit coupling, with no atom moved.", "The crystal has an inversion, which with time reversal keeps every level twofold, so no band's spins are split.", "Coordinates of k are in the reciprocal axes of the conventional cell.", "The remaining notes are on the crystal's structure and ground state.", "r²SCAN puts Cu's and Ag's filled d levels too high, so such a compound's gap is typically 0.8 to 1.5 eV too narrow, and can close."], "values": {"r²SCAN_gap_without_the_coupling_eV": 2.54, "r²SCAN_gap_with_the_coupling_eV": 2.52, "valence_top_at": "near k = (0.21, 0, −0.17)", "conduction_bottom_at": "near k = (0.17, 0.13, 0.04)", "valence_spin_splitting_meV": 0, "valence_spin_splitting_coefficient_α_eV_Å": 0, "conduction_spin_splitting_meV": 0, "conduction_spin_splitting_coefficient_α_eV_Å": 0}, "measured": ["Measured: optical gap 3.31 eV (powder, UV-vis diffuse reflectance)."], "structure": {"cell": {"a": 4.603, "b": 8.01, "c": 10.276, "beta": 111.88}, "sites": [["Ag", "4e", 0.069, 0.0217, 0.2027], ["Ag", "4e", 0.3652, 0.1129, 0.5641], ["S", "4e", 0.313, 0.7076, 0.6201], ["O", "4e", 0.1644, 0.6238, 0.1281], ["O", "4e", 0.3086, 0.6944, 0.4721], ["O", "4e", 0.3462, 0.2196, 0.784]], "relaxed_in": "r²SCAN", "starting_structure": "a measured one from the Crystallography Open Database"}, "ground_state": {"method": "r²SCAN", "program": "dft", "energy_above_hull_meV_per_atom": 97, "magnetic_order": "none"}, "notes_on_the_results": {"notes": ["Without the coupling, neither edge is a threefold level that lies clear of the other bands, so no split-off energy is given."]}, "run_times": {"this_property": ["r²SCAN+SOC single point with band energies (24 atoms, 36 k-points, with a search for the band edges over many further k-points): 25 s on 16 vCPUs (Intel Xeon)."]}}